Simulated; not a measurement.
{"formula": "C14H14N12O6Zn", "space_group": "P-1", "property": "point defect", "of": {"defect": "C vacancy", "site_is_one_of": [["C", "2i", 0.1553, 0.2563, 0.4936], ["C", "2i", 0.1636, 0.8841, 0.7275], ["C", "2i", 0.1699, 0.7959, 0.5887], ["C", "2i", 0.1616, 0.164, 0.3561], ["C", "2i", 0.1993, 0.5989, 0.1982], ["C", "2i", 0.2153, 0.7873, 0.1438], ["C", "2i", 0.3308, 0.3354, 0.6133]]}, "method": {"name": "DD-RSH-CAM supercell at one k-point, with the atoms held where r²SCAN+rVV10 left them after a search in PBEsol, and corrected for its size", "program": "VASP 6.6.1, with our DFT code for the band gap and the permittivities, and pydefect 0.10.1 for the correction"}, "notes": ["Only the nearest neighbours are listed, so longer bonds may be left out.", "In our tests on nine oxides of Zn, Cd or main-group metals, DD-RSH-CAM's gap was always wider than the measured one, by 0.7 eV on average. So this gap may be too wide, and levels may lie nearer one edge or both than is given.", "The remaining notes are on the crystal's structure and ground state.", "The gap in r²SCAN+rVV10 is typically 20 to 30% too narrow, by our tests."], "caution": "Some of these results are doubtful; see the notes after them.", "values": {"host_band_gap_eV": 5.83, "stable_charges": [0], "transition_levels": []}, "structure": {"cell": {"a": 7.336, "b": 7.934, "c": 8.598, "alpha": 90.79, "beta": 95.72, "gamma": 115.65}, "sites": [["Zn", "1a", 0, 0, 0], ["C", "2i", 0.1553, 0.2563, 0.4936], ["C", "2i", 0.1636, 0.8841, 0.7275], ["C", "2i", 0.1699, 0.7959, 0.5887], ["C", "2i", 0.1616, 0.164, 0.3561], ["C", "2i", 0.1993, 0.5989, 0.1982], ["C", "2i", 0.2153, 0.7873, 0.1438], ["C", "2i", 0.3308, 0.3354, 0.6133], ["O", "2i", 0.0553, 0.7741, 0.0635], ["O", "2i", 0.3107, 0.1684, 0.0032], ["O", "2i", 0.3739, 0.9328, 0.1838], ["N", "2i", 0.0106, 0.723, 0.4793], ["N", "2i", 0.0029, 0.0973, 0.245], ["N", "2i", 0.3517, 0.4566, 0.7333], ["N", "2i", 0.3931, 0.6037, 0.2583], ["N", "2i", 0.4735, 0.5074, 0.1868], ["N", "2i", 0.491, 0.2967, 0.6158], ["H", "2i", 0.0993, 0.5625, 0.2908], ["H", "2i", 0.1335, 0.4911, 0.1021], ["H", "2i", 0.2944, 0.9428, 0.8153], ["H", "2i", 0.2948, 0.1446, 0.3349], ["H", "2i", 0.3067, 0.7837, 0.5658], ["H", "2i", 0.359, 0.2957, 1.0497], ["H", "2i", 0.3649, 0.1005, 0.0764]], "relaxed_in": "r²SCAN+rVV10", "starting_structure": "a measured one from the Crystallography Open Database"}, "ground_state": {"method": "r²SCAN+rVV10", "program": "our DFT code", "energy_above_hull_meV_per_atom": 254, "magnetic_order": "none"}, "notes_on_the_results": {"notes": ["Charges from +2 to −2 were calculated, in a supercell of 141 atoms whose images lie 11.2 Å apart. There, at one mean-value k-point, away from Γ, VASP relaxed 17 defect structures with PBEsol, and then, with r²SCAN+rVV10, the best at each charge that the defect held. A relaxation stops, often at its first step in the second functional, once it is predicted to gain under 4 meV more in the first or 8 meV in the second, and that gain is counted. One that runs out of steps may have up to 50 meV left. The size correction (after Kumagai and Oba) uses a static permittivity of 3.0 to 4.7 by axis. Of the seven sites that C has, only three were calculated.", "VASP then ran DD-RSH-CAM on two of the defect's structures and on the perfect cell, with the atoms held. Those are the states that were stable in r²SCAN or might become so, and the hybrid hasn't tested any other charge. The valence-band top is the perfect cell's highest level, moved by r²SCAN's step from its k-point to the true top, and the gap of 5.8 eV is DD-RSH-CAM's by our DFT code. DD-RSH-CAM's share of exact exchange falls from 100% at short range to 35% at long range, which is the inverse of the crystal's electronic permittivity, and is half way between at 0.4 Å.", "The defect is neutral at every Fermi level, with no level found in the gap. No positive state was found to be stable in the gap. No negative state was found to be stable in the gap.", "Counting from the valence-band top, the study from r²SCAN+rVV10's energies, in HSE06's gap of 4.1 eV, has no level in the gap.", "At a charge of 0, one H atom nearby moves 1.6 Å, into the empty site, and then has 1 N at 1.01 Å, and 3 atoms have between them formed 1 H–N bond of 1.01 Å and 1 C–N bond of 1.36 Å.", "At a charge of 0, DD-RSH-CAM leaves a force of 0.9 eV/Å, net of any in the perfect cell, on an atom, so that state might gain up to some tenths of an eV by relaxing.", "It didn't settle on every site, so a lower one may have been missed.", "The remaining notes are on the crystal's structure and ground state.", "Its volume ends 7% smaller than in the measured structure from which it began. The calculation leaves out thermal and zero-point expansion."], "on_the_method": {"known_error": "This sort of defect wasn't checked systematically, but donors' levels deeper than 0.1 eV were 0.4 eV from measured ones on average, and anion vacancies' 0.2 eV."}}, "run_times": {"this_property": ["Our DFT code, r²SCAN DFPT permittivity and Born charges with their ground state (47 atoms, 3×3×3 k-mesh, further k-points of its own for the field's response): 12 s on 16 vCPUs (AMD EPYC).", "Our DFT code, RPA@r²SCAN dielectric matrix at one q-point with its ground state (47 atoms, 2 k-points, 1,869 empty bands, 150 eV screening cutoff): 2.2 min on 16 vCPUs (Intel Xeon).", "Our DFT code, DD-RSH-CAM single point (47 atoms, 3×3×3 k-mesh): 5.0 min on 32 vCPUs (Intel Xeon).", "Our DFT code, DD-RSH-CAM's screened stand-in single point with band energies (47 atoms, 3×3×3 k-mesh, bands at 4 k-points): 6.4 min on 32 vCPUs (Intel Xeon).", "Our DFT code, r²SCAN single point, 2 runs (47 atoms): 8 s (3×3×3 k-mesh) and 25 s (100 k-points) on 16 vCPUs (AMD EPYC).", "Our DFT code, r²SCAN single point with band energies, 3 runs (47 atoms, 3×3×3 k-mesh): from 10 s (bands at 15 k-points) to 32 s (bands at 108 k-points) on 16 vCPUs (AMD EPYC), summing to 63 s.", "Our DFT code, HSE06 single point with band energies (47 atoms, 18 k-points, bands at 4 k-points): 4.7 min on 16 vCPUs (Intel Xeon).", "Our DFT code, r²SCAN single point with band energies (47 atoms, 48 k-points, bands at 4 k-points): 6 s on 16 vCPUs (AMD EPYC).", "Our DFT code, r²SCAN DFPT Γ-point phonons, permittivity and Born charges with their ground state (47 atoms, 3×3×3 k-mesh, further k-points of its own for the field's response): 2.8 min on 16 vCPUs (Intel Xeon).", "pydefect, finite-size charge corrections, 17 runs: 2 to 3 s each on 4 vCPUs, summing to 37 s.", "Its runs, timed or not, include those on the perfect crystal, and the semilocal search for the defect's structures."]}}